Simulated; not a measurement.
{"formula": "Ba2AmTaO6", "space_group": "C2/m", "property": "band gap", "method": {"name": "HSE06, without phonons or spin–orbit coupling", "program": "our DFT code", "known_error": "We have no test on such magnets, and in our tests on four magnetic dioxides of actinides HSE06 missed the measured gap by 0.3 eV on average."}, "notes": ["The least direct gap is taken within one spin.", "With americium this gap may depend on the code: in our one test, of its diiodide, VASP's was 0.4 eV narrower than our DFT code's.", "Spin–orbit coupling, which is left out, splits a partly filled f shell, and may change this gap markedly.", "Coordinates of k are in the reciprocal axes of the conventional cell.", "The remaining notes are on the crystal's structure and ground state.", "Nearly all the compounds of Am from which the hull is built are copies of like elements' compounds, so a missing competing phase is likelier than usual.", "A partly filled 5f shell has several states in r²SCAN, and a calculation can end in one that is up to 0.1 eV per atom above the lowest, with another gap and another ranking of the magnetic orders. In our tests against measurement, r²SCAN bound trivalent americium too weakly, by about 0.8 eV for each Am atom, and tetravalent by 0.4. So it can make americium divalent where it really isn't.", "The ground state's moments on americium are the spins alone, without the orbital moments that spin–orbit coupling brings. In trivalent americium, the usual kind, the orbital moment cancels the spin, so americium may really have no moment.", "r²SCAN puts the filled 5f levels of americium too high and the empty ones too low, so the real gap may be much wider than r²SCAN's, as it was by 1.5 to 2 eV in our tests of three dioxides.", "r²SCAN can choose the wrong magnetic order, or give one to a crystal that really has none."], "caution": "The crystal's structure or ground state is in some doubt; see the notes after the results.", "values": {"band_gap_eV": 2.94, "gap_type": "indirect", "valence_top_at": "Γ", "conduction_bottom_at": "zone-boundary point k = (0, 0, 0.5)", "least_direct_gap_eV": 3.16, "least_direct_gap_at": "Γ", "band_gap_with_spin_orbit_eV": null}, "structure": {"cell": {"a": 10.499, "b": 5.994, "c": 6.104, "beta": 125.16}, "sites": [["Ba", "4i", 0.2477, 0, 0.7444], ["Am", "2a", 0, 0, 0], ["Ta", "2d", 0, 0.5, 0.5], ["O", "4i", 0.2714, 0, 0.2113], ["O", "8j", 0.0321, 0.2644, 0.3039]], "relaxed_in": "r²SCAN", "starting_structure": "a guess, made by putting other elements into another crystal's structure, with its cell estimated from like compounds, by learned potentials and a fit to DFT's volumes"}, "ground_state": {"method": "r²SCAN", "program": "our DFT code", "energy_above_hull_meV_per_atom": 0, "band_gap_eV": 0.46, "band_gap_with_spin_orbit_eV": 0.31, "magnetic_order": "ferromagnetic", "kind_of_order_is_decided_in_this_method": false}, "notes_on_the_results": {"notes": ["Both edges belong to the majority spin.", "HSE06 with spin–orbit coupling isn't set up here for magnets. The change that the coupling makes in r²SCAN would leave a gap of 2.79 eV, but what it does to this partly filled shell there needn't hold in HSE06.", "The remaining notes are on the crystal's structure and ground state.", "The magnetic order is undecided, since the lowest states are too close to rank with confidence."]}, "run_times": {"this_property": ["Our DFT code, HSE06 single point with band energies, 2 runs (10 atoms, 48 k-points, bands at 6 k-points, spin-polarised): 3.9 to 8.1 min each on 16 vCPUs (Intel Xeon).", "Our DFT code, PBEsol+U single point, 2 runs (10 atoms, 16 k-points, spin-polarised): 12 to 17 s each on 4 vCPUs (Intel Xeon).", "Our DFT code, PBEsol+U search for the lowest filling of the orbitals (10 atoms, 16 k-points, spin-polarised, light settings): 72 s on 4 vCPUs (Intel Xeon).", "Together these used 3.3 vCPU-hours."]}}